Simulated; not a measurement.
{"formula": "BaMgB2O5", "space_group": "P2_1/c", "property": "relaxed structure and formation energy", "method": {"name": "r²SCAN", "program": "dft", "known_error": "On oxides and halides in our tests, it missed measured formation enthalpies by 0.07 eV per atom and volumes by 1% on average. Its competing phases and elements may have used any of our builds. Put on one zero, their energies agreed within 0.13 meV per atom in nine of ten, but about one magnetic run in fifty ended in another state."}, "notes": ["A learned potential took the relaxation's first steps, and DFT finished it. No distortion of lower symmetry was looked for, except any that an order of spins or orbitals brings, so the crystal may be unstable against one.", "The hull is built from a list of measured and predicted phases of these elements, in the same method. Most of those were relaxed by a learned potential and then loosely by DFT, which in a few left the potential's cell as it was.", "A label such as B1 counts that element's sites, in the structure's order.", "The formation energy is relative to bcc Ba, hcp Mg, α-rhombohedral B and O₂ molecules.", "Our list of phases has no other structure of this formula, so none was compared.", "The gap in r²SCAN is typically 20 to 30% too narrow, by our tests."], "structure": {"cell": {"a": 6.956, "b": 5.404, "c": 12.137, "beta": 103.75}, "sites": [["Ba", "4e", 0.1749, 0.1073, 0.1834], ["Mg", "4e", 0.3535, 0.5916, 0.3963], ["B", "4e", 0.2087, 0.0914, 0.4393], ["B", "4e", 0.369, 0.6386, 0.1202], ["O", "4e", 0.1528, 0.1811, 0.8947], ["O", "4e", 0.1655, 0.6203, 0.8785], ["O", "4e", 0.3192, 0.08, 0.5535], ["O", "4e", 0.3624, 0.6214, 0.2301], ["O", "4e", 0.4146, 0.6513, 0.5697]], "relaxed_in": "r²SCAN", "before_relaxation": {"source": "a guess, made by putting other elements into another crystal's structure, and relaxing or resizing it with learned potentials", "space_group": "P2_1/c", "cell": {"a": 6.941, "b": 5.401, "c": 12.114, "beta": 103.32}, "sites": [["Ba", "4e", 0.1742, 0.1075, 0.1826], ["Mg", "4e", 0.3551, 0.5927, 0.3965], ["B", "4e", 0.2105, 0.0927, 0.4388], ["B", "4e", 0.3709, 0.6371, 0.1196], ["O", "4e", 0.1537, 0.1803, 0.8943], ["O", "4e", 0.1664, 0.6194, 0.8785], ["O", "4e", 0.3224, 0.0817, 0.5525], ["O", "4e", 0.3648, 0.6182, 0.2296], ["O", "4e", 0.414, 0.6513, 0.5689]]}}, "values": {"formation_energy_eV_per_atom": -2.932, "energy_above_hull_meV_per_atom": 0, "cohesive_energy_eV_per_atom": 6.3, "band_gap_eV": 5.35, "gap_is_direct": true, "least_direct_gap_eV": 5.35, "density_g_per_cm3": 3.95, "volume_Å3_per_atom": 12.31, "magnetic_order": "none", "dimensions_of_bonding": 3, "is_polar": false, "nearest_neighbours_Å": {"B–O": 1.35, "Mg–O": 2.01, "Ba–O": 2.66}, "neighbours": {"Ba": "9 O at 2.66 to 3.14 Å [1 more O at 3.49 Å]", "Mg": "6 O (5 at 2.01 to 2.07 and 1 at 2.84 Å) [MgO₆ octahedron, uneven bonds, angles 74 to 103°; 1 more O at 3.30 Å]", "B1 and B2": "3 O at 1.35 to 1.43 Å", "O1 and O2": "1 B at 1.36 Å, 1 Mg at 2.01 to 2.03 Å and 2 Ba at 2.68 to 2.84 Å", "O3": "2 B at 1.42 and 1.43 Å (126° apart), 1 Ba at 2.66 Å and 1 Mg at 2.84 Å", "O4": "1 B at 1.35 Å, 1 Mg at 2.04 Å and 3 Ba (1 at 2.93, 1 at 3.06 and 1 at 3.14 Å)", "O5": "1 B at 1.36 Å, 2 Mg at 2.04 and 2.07 Å and 1 Ba at 2.78 Å"}, "shortest_distances_of_other_pairs_Å": {"Mg–B": 2.97, "Mg–Mg": 3.0, "Ba–B": 3.05, "Ba–Mg": 3.57}, "lowest_mixture_of_other_formulas": [{"formula": "BaB2O4", "space_group": "P2_1/c", "share_of_atoms": 0.389, "formation_energy_eV_per_atom": -2.903, "structure_is_from": "our own calculations"}, {"formula": "Ba2Mg(BO3)2", "space_group": "R-3m", "share_of_atoms": 0.306, "formation_energy_eV_per_atom": -3.015, "structure_is_from": "the Materials Project"}, {"formula": "Mg3(BO3)2", "space_group": "Pnnm", "share_of_atoms": 0.306, "formation_energy_eV_per_atom": -2.884, "structure_is_from": "the Materials Project"}], "energy_above_that_mixture_meV_per_atom": -1}, "notes_on_the_results": {"notes": ["Through its 9 O, Ba shares a face with 1 Mg, edges with 4 Ba, 3 Mg and 3 B, and corners with 2 Ba, 1 Mg and 4 B. Through its 6 O, Mg shares a face with 1 Ba, edges with 3 Ba and 1 Mg, and corners with 1 Ba and 7 B. Through its 3 O, B1 shares an edge with 1 Ba, and corners with 3 Ba, 3 Mg and 1 B (B–O–B 126°). Through its 3 O, B2 shares edges with 2 Ba, and corners with 1 Ba, 4 Mg and 1 B (B–O–B 126°).", "The BaB₂O₄ in the mixture lies 8 meV per atom below a measured form, which is in space group R3c (COD 2015570).", "The relaxed crystal is itself among the listed phases, one built by analogy with a form of SrMgB₂O₅.", "No moments survive from a start with parallel spins.", "The band gap is direct, at Γ. The valence bands are as high at a point near k = (0.24, 0, −0.2), to within 0.01 eV. Here k is in the reciprocal axes of the conventional cell."]}, "run_times": {"relaxation_and_ground_state": ["The learned potential PET-MAD, first guess at the structure, which DFT may not use (36 atoms): 12 s on 4 vCPUs (Intel Xeon).", "r²SCAN single point, 2 runs (36 atoms): 14 s (24 k-points, spin-polarised) and 17 s (105 k-points) on 16 vCPUs (AMD EPYC).", "r²SCAN relaxation (36 atoms, 24 k-points, 6 steps): 14 s on 16 vCPUs (AMD EPYC).", "r²SCAN single point with band energies, 2 runs (36 atoms, 24 k-points): 11 s (bands at 6 k-points) and 24 s (bands at 76 k-points) on 16 vCPUs (AMD EPYC).", "Together these used 22 vCPU-minutes."]}}